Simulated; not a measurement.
{"formula": "ReH6Cl12", "space_group": "P-1", "property": "effective masses", "method": {"name": "r²SCAN+rVV10 without spin–orbit coupling or phonons, as the bare bands' conductivity masses, averaged over each edge's carriers at 300 K", "program": "The DFT code and BoltzTraP2 26.3.1"}, "notes": ["A carrier's mass is the harmonic mean over directions.", "The distance to the next band is the least at one k-point, among the states within 0.1 eV of the edge.", "A density-of-states mass is that of one band with both spins which would hold as many carriers.", "Spin–orbit coupling on its heavy atoms can change the masses markedly.", "The moments are held in their order, which a real crystal may have lost at 300 K. Another order, even of nearly the same energy, can halve or double a heavy mass.", "Values are capped at 50 mₑ. A heavier mass is only rough, and the interpolation's noise can make it far too light.", "Coordinates of k are in the reciprocal axes of the conventional cell.", "The remaining notes are on the crystal's structure and ground state.", "Without a U, the gap in r²SCAN+rVV10 of a compound with moments on an open d shell can be several times too narrow.", "The magnetic orders were compared without spin–orbit coupling, which is strong on Re, and can change which is lowest.", "r²SCAN+rVV10 can choose the wrong magnetic order, or give one to a crystal that really has none."], "caution": "Some of these results are doubtful; see the notes after them.", "values": {"electron_mass_mₑ": 9.5, "electron_masses_by_direction_mₑ": {"at 3° from a": 3.7, "at 9° from c": 33, "at 8° from the normal to the ac plane": "over 50"}, "electron_density_of_states_mass_mₑ": 7.0, "effective_density_of_conduction_states_at_300_K_per_cm3": 4.6e+20, "conduction_bottom_at": "zone-boundary point k = (0, 0.5, −0.5)", "distance_to_the_next_conduction_band_of_its_spin_eV": 0.01, "distance_to_the_conduction_bottom_of_the_other_spin_eV": 0.36, "hole_mass_mₑ": 4.6, "hole_masses_by_direction_mₑ": {"at 2° from a": 2.4, "at 8° from c": 4.5, "at 2° from the normal to the ac plane": "over 50"}, "hole_density_of_states_mass_mₑ": 4.7, "effective_density_of_valence_states_at_300_K_per_cm3": 2.5e+20, "valence_top_at": "near k = (0.25, −0.25, 0)", "distance_to_the_next_valence_band_of_its_spin_eV": 1.06, "distance_to_the_valence_top_of_the_other_spin_eV": 1.07}, "structure": {"cell": {"a": 6.17, "b": 7.478, "c": 8.993, "alpha": 105.18, "beta": 97.29, "gamma": 93.75}, "sites": [["Re", "1a", 0, 0, 0], ["H", "2i", 0.0631, 0.7926, 0.4918], ["H", "2i", 0.2947, 0.6876, 0.2658], ["H", "2i", 0.3702, 0.4075, 0.6369], ["Cl", "2i", 0.1124, 0.7431, 0.8411], ["Cl", "2i", 0.1272, 0.179, 0.8521], ["Cl", "2i", 0.2374, 0.3861, 0.5069], ["Cl", "2i", 0.2515, 0.8845, 0.4945], ["Cl", "2i", 0.3349, 0.0566, 0.1526], ["Cl", "2i", 0.3708, 0.5595, 0.163]], "relaxed_in": "r²SCAN+rVV10", "starting_structure": "a calculated one from the Alexandria database"}, "ground_state": {"method": "r²SCAN+rVV10", "program": "dft", "energy_above_hull_meV_per_atom": 21, "magnetic_order": "ferromagnetic", "kind_of_order_is_decided_in_this_method": false}, "notes_on_the_results": {"notes": ["Electrons, whose edge lies at the zone-boundary point k = (0, 0.5, −0.5): 3.71 mₑ at 3° from a, 33.4 at 9° from c and 60 at 8° from the normal to the ac plane, with a harmonic mean of 9.49. Their density-of-states mass, that of one band with both spins which would hold as many carriers as all their valleys do, is 6.97 mₑ. At the edge's own wavevector, the next band of its spin lies 0.25 eV higher. Among the states within 0.1 eV of the edge, that vertical distance falls to about 0.01 eV. The other spin's edge lies about 0.36 eV higher.", "Holes, whose edge lies at a point near k = (0.25, −0.25, 0): 2.44 mₑ at 2° from a, 4.47 at 8° from c and 54 at 2° from the normal to the ac plane, with a harmonic mean of 4.60. Their density-of-states mass, that of one band with both spins which would hold as many carriers as all their valleys do, is 4.68 mₑ. At the edge's own wavevector, the next band of its spin lies 1.17 eV lower. Among the states within 0.1 eV of the edge, that vertical distance falls to about 1.06 eV. The other spin's edge lies about 1.07 eV lower.", "HSE06 puts the conduction bottom at zone-boundary point k = (0, 0.5, 0), so the electrons' masses may differ from these.", "The gap of these bands, 0.16 eV, is well under HSE06's, 1.06, so their edges may be other states than the real ones, or have other shapes.", "The remaining notes are on the crystal's structure and ground state.", "The crystal's relaxation began in space group R-3 with 19 atoms in the primitive cell, and didn't keep that symmetry.", "The magnetic order is undecided, since the lowest states are too close to rank with confidence."], "on_the_method": {"known_error": "We have no test on magnets or on crystals of molecules or on bands as narrow as its electrons' and holes', whose masses depend strongly on the functional, and whose real carriers often hop as small polarons."}}, "run_times": {"this_property": ["r²SCAN+rVV10 single point with band energies, 6 runs (19 atoms, 120 k-points, spin-polarised): from 39 s (bands at 307 k-points) to 75 s (bands at 320 k-points) on 16 vCPUs (Intel Xeon), summing to 5.4 min.", "BoltzTraP2, band interpolation and Boltzmann transport (19 atoms, 5 bands, 608 irreducible k-points): 8 s on 4 vCPUs (AMD EPYC).", "Together these used 87 vCPU-minutes."]}}